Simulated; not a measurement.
{"formula": "CaScAgAu", "space_group": "P4mm", "property": "Bader charges", "method": {"name": "r²SCAN, with Bader's analysis of the density", "program": "our DFT code", "known_error": "In our tests on over 100 crystals, our DFT code's and VASP's mean charges of an element differed by 0.01 e in the median, and by about 0.3 e at most, in perchlorates, where our DFT code's match a calculation with all the electrons."}, "notes": ["A Bader charge is not an oxidation state: in a salt it's usually smaller, and in an alloy it also counts how the atoms share the space.", "Our own script averages the atoms' charges, and gives any maximum of the density on a bond between two like atoms of a non-metal or metalloid to those atoms.", "Electrons between the atoms, as in an electride, count as an atom's unless the density has a maximum there.", "The values leave out spin–orbit coupling."], "values": {"mean_charges_e": {"Ca": 1.35, "Sc": 1.6, "Ag": -1.29, "Au": -1.66}, "mean_basin_volumes_Å3": {"Ca": 14.6, "Sc": 11.5, "Ag": 30.1, "Au": 31.3}}, "structure": {"cell": {"a": 3.487, "c": 7.198}, "sites": [["Ca", "1a", 0, 0, 0], ["Sc", "1a", 0, 0, 0.4843], ["Ag", "1b", 0.5, 0.5, 0.7086], ["Au", "1b", 0.5, 0.5, 0.2847]], "relaxed_in": "r²SCAN", "starting_structure": "a calculated one from the Alexandria database"}, "ground_state": {"method": "r²SCAN", "program": "our DFT code", "energy_above_hull_meV_per_atom": 27, "magnetic_order": "none"}, "run_times": {"this_property": ["Our DFT code, r²SCAN single point with Bader charges (4 atoms, 2,352 k-points): 26 s on 4 vCPUs (AMD EPYC)."]}}